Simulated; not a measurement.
{"formula": "AcRuAsH", "space_group": "P4/nmm", "property": "electric field gradients and quadrupole couplings", "method": {"name": "r²SCAN", "program": "dft", "known_error": "In our tests on 74 crystals, 83 quadrupole couplings of various elements lay typically 10% from the measured ones, and within 25% four times in five, though small ones can be far off."}, "notes": ["The gradients are for atoms at rest. Vzz is the tensor's principal value of largest size. A coupling is the size of eQVzz/h, for the isotope's tabulated quadrupole moment Q (Stone, IAEA, INDC(NDS)-0833, 2021).", "We haven't compared a gradient at Ac with measurement, so the known error doesn't cover it.", "Our tests had no ²H.", "The values leave out spin–orbit coupling."], "caution": "Some of these results are doubtful; see the notes after them.", "structure": {"origin_choice": 2, "cell": {"a": 4.231, "c": 8.301}, "sites": [["Ac", "2c", 0.25, 0.25, 0.321], ["Ru", "2a", 0.75, 0.25, 0], ["As", "2c", 0.25, 0.25, 0.8486], ["H", "2b", 0.75, 0.25, 0.5]], "relaxed_in": "r²SCAN", "starting_structure": "a calculated one from the Alexandria database"}, "values": {"sites": {"Ac": {"Vzz_1e21_V_per_m2": -6.68, "asymmetry": 0.0}, "Ru": {"Vzz_1e21_V_per_m2": 0.51, "asymmetry": 0.0, "isotope": "101Ru", "quadrupole_coupling_size_MHz": 5.7, "highest_NQR_line_MHz": 1.71}, "As": {"Vzz_1e21_V_per_m2": -1.81, "asymmetry": 0.0, "Vzz_axis": "along c", "isotope": "75As", "quadrupole_coupling_size_MHz": 13.6, "highest_NQR_line_MHz": 6.79}, "H": {"Vzz_1e21_V_per_m2": -0.03}}}, "ground_state": {"method": "r²SCAN", "program": "dft", "energy_above_hull_meV_per_atom": 36, "magnetic_order": "none"}, "notes_on_the_results": {"notes": ["By Löwdin's projections, As's p orbital along the axis of Vzz holds 1.19 electrons, and the two across it 1.14 each on average. These counts move charge from anions to cations, so they compare only between sites with like neighbours, and to about 0.03 electron. In our tests an imbalance of under 0.2 electron followed the gradient poorly.", "At Ac, Ru and H, a coarser mesh of k-points may change the gradient by up to a quarter, or by 0.04 × 10²¹ V/m² where it is small.", "At H the asymmetry comes out as 0.00, and 2H's coupling and highest NQR line as 0.002 and 0.0015 MHz. Only Vzz is given as a value, and it shows only that the gradient is near zero, since in a metal so small a one may be mostly the k-mesh's noise."]}, "run_times": {"this_property": ["r²SCAN single point with electric field gradients (8 atoms, 2,700 k-points): 30 s on 16 vCPUs (Intel Xeon).", "r²SCAN single point with electric field gradients (8 atoms, 1,210 k-points): 55 s on 4 vCPUs (Intel Xeon).", "r²SCAN single point (8 atoms, 576 k-points): 41 s on 4 vCPUs (Intel Xeon).", "Together these used 14 vCPU-minutes."]}}